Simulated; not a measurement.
{"material": "amorphous Hf₅₄Zr₃₃Al₁₃ oxide", "family": "amorphous high-κ oxides", "design": {"base": "Hf", "second": "Al", "second_percent": 13, "third": "Zr", "third_percent": 33, "fourth": null, "fourth_percent": 0, "nitrogen": 0}, "nominal_atomic_percent": {"Al": 4.43, "Hf": 18.4, "O": 65.93, "Zr": 11.24}, "method": "One cell of this glass, which learned potentials quenched from the melt and DFT then relaxed. One cell's values scatter about the glass's. Springs kept the hot anions from pairing. So fast a quench leaves more disorder than a real glass has, and the composition may really crystallise or unmix. VASP then calculated the cells in r²SCAN+rVV10 at one k-point, without spin. A cell counts as relaxed if no force is over 0.15 eV/Å. A learned potential proposes how the ions follow a strain or a field, and directions in which it slides are pinned. That can leave one cell's modulus a fifth too high. The moduli are Voigt's averages, an upper bound. Neighbours are counted within 1.32 times the cation's usual distance to its three nearest anions, and their means are over the cations. The mean bond length averages each kind of bond's median. The formation energy is from the elements' crystals and molecules, whose runs had their own cutoff and k-meshes, with no correction. The electrons' responses are plain r²SCAN's. The spectrum is of independent electrons on a finer mesh, with the empty bands raised by HSE06's shift. Tauc's line is fitted where α is 30,000 to 200,000 per cm, and no gap is given where it ends well below the cells' lowest transitions. The index is at 633 nm, from ε∞ in a finite field, with that spectrum's dispersion.", "check_against_measurements": {"summary": "Against measurements on dense films and bulk glasses of oxides and oxynitrides, this method's mean error, and its root-mean-square error in a change, were: density 1% low and 5% (45 cases); Young's modulus 18% low and 21% (29 cases); index 1% high and 3% (34 cases); dielectric constant κ 3% low and 37% (76 cases); Tauc gap 13% low and 23% (31 cases, and 1 with no value). Over amorphous materials of all sorts, they were 1% high and 2% for 50 bond lengths, and 1% high and 13% for 53 coordination numbers. No formation energy or thermal conductivity was compared.", "properties": {"density": {"bar": "met", "least_change_taken_as_resolved": "12%"}, "Young's modulus": {"bar": "missed, with an error in a change of 21% (23% among films), against a bar of 11% and 64% for predicting no change", "least_change_taken_as_resolved": "26%"}, "refractive index": {"bar": "missed, with an error in a change of 4.1% among films, against a bar of 3.5% and 19% for predicting no change", "least_change_taken_as_resolved": "7%"}, "dielectric constant κ": {"bar": "missed, with an error in a change of 37% (45% among films), against a bar of 15% and 90% for predicting no change", "least_change_taken_as_resolved": "57%"}, "Tauc gap": {"bar": "missed, with an error in a change of 23%, against a bar of 9% and 39% for predicting no change", "least_change_taken_as_resolved": "26%"}, "mean bond length": {"bar": "missed, with an error in a change of 2.7% among films, against a bar of 2% and 22% for predicting no change", "least_change_taken_as_resolved": "4%"}, "mean coordination number": {"bar": "missed, with an error in a change of 13% (15% among films), against a bar of 10% and 69% for predicting no change", "least_change_taken_as_resolved": "17%"}}}, "known_limit": "In the comparison with measurements, five of nine films with much La or Zr had a calculated κ of 1.6 to 1.8 times the measured one, though two of LaLuO₃ had a third too little. So a rise in κ that comes from adding either may not be real.", "atoms_in_the_cell": {"Al": 4, "Hf": 18, "O": 64, "Zr": 11}, "density_g_per_cm3": 7.484, "youngs_modulus_gpa": 126.533, "mean_coordination": 6.182, "mean_bond_length_angstrom": 2.076, "formation_energy_ev_per_atom": -3.642, "bulk_modulus_gpa": 123.365, "shear_modulus_gpa": 47.603, "failures": [], "structure_from_the_learned_potential": {"cubic_cell_side_angstrom": 10.605, "positions_angstrom": {"Al": [[10.256, 4.411, 1.878], [7.64, 4.469, 3.801], [1.959, 2.611, 0.752], [7.305, 8.154, 6.527]], "Hf": [[10.29, 3.952, 9.215], [3.244, 8.986, 3.113], [5.11, 0.078, 6.892], [7.486, 1.96, 8.461], [3.251, 5.24, 9.183], [7.43, 1.192, 4.301], [2.832, 1.761, 8.624], [10.152, 0.033, 8.826], [8.545, 5.213, 6.483], [5.206, 3.924, 6.739], [9.897, 9.769, 4.476], [7.085, 2.866, 1.159], [4.834, 0.512, 0.352], [2.767, 9.007, 8.994], [7.682, 8.887, 9.675], [0.18, 8.686, 1.206], [0.1, 6.688, 4.536], [5.153, 6.316, 4.35]], "O": [[1.293, 5.492, 8.662], [9.357, 8.81, 8.382], [9.529, 1.238, 4.032], [6.715, 5.991, 3.0], [3.333, 3.572, 7.919], [7.925, 1.277, 6.235], [5.643, 1.953, 7.454], [3.501, 7.174, 8.504], [6.612, 7.143, 10.005], [3.656, 9.069, 0.205], [8.165, 0.245, 9.348], [10.512, 5.013, 0.3], [5.534, 0.579, 4.898], [7.313, 6.628, 7.356], [10.096, 4.018, 7.132], [7.277, 3.909, 7.603], [5.054, 2.341, 1.638], [5.226, 4.966, 8.567], [8.915, 8.315, 0.508], [8.733, 8.458, 5.48], [2.952, 1.288, 0.105], [0.373, 2.738, 1.584], [8.287, 3.37, 9.95], [9.082, 5.7, 8.785], [3.814, 5.265, 3.228], [6.356, 7.836, 5.051], [1.119, 2.691, 5.182], [6.181, 4.612, 0.581], [1.17, 2.598, 9.583], [4.237, 0.124, 8.903], [0.553, 5.074, 3.247], [8.68, 3.584, 5.045], [1.029, 8.611, 4.863], [3.622, 9.194, 6.879], [4.02, 6.111, 0.353], [1.04, 8.294, 9.955], [10.567, 0.159, 6.206], [6.655, 2.854, 3.403], [1.776, 5.812, 5.349], [3.21, 1.105, 6.7], [8.579, 4.016, 2.241], [9.646, 1.876, 8.161], [7.97, 1.161, 1.715], [1.582, 0.082, 8.358], [3.665, 7.797, 4.681], [1.402, 8.286, 7.405], [7.904, 9.877, 3.601], [10.5, 0.026, 0.219], [6.209, 1.821, 10.105], [5.044, 7.919, 2.614], [4.02, 3.138, 5.006], [2.936, 3.961, 0.17], [9.783, 7.899, 3.063], [6.555, 9.38, 7.558], [10.156, 6.552, 6.502], [1.866, 8.054, 2.128], [2.778, 0.082, 4.263], [4.272, 5.722, 6.18], [8.712, 6.003, 4.47], [6.204, 9.57, 0.268], [2.762, 2.889, 2.564], [0.271, 10.157, 2.662], [6.426, 4.83, 5.256], [4.342, 10.572, 2.289]], "Zr": [[4.178, 1.593, 3.588], [9.887, 1.11, 1.918], [2.891, 7.17, 6.414], [7.06, 5.276, 9.32], [7.745, 7.77, 3.558], [1.936, 10.243, 6.126], [5.093, 7.775, 0.651], [9.92, 2.309, 6.007], [0.002, 7.099, 8.432], [2.209, 4.054, 4.328], [4.332, 4.39, 1.527]]}}, "structure_relaxed_by_dft": {"cubic_cell_side_angstrom": 10.587, "positions_angstrom": {"Al": [[10.247, 4.393, 1.88], [7.61, 4.47, 3.776], [1.963, 2.597, 0.749], [7.315, 8.146, 6.509]], "Hf": [[10.28, 3.943, 9.198], [3.247, 8.978, 3.109], [5.097, 0.083, 6.862], [7.488, 1.948, 8.434], [3.246, 5.23, 9.172], [7.43, 1.236, 4.276], [2.843, 1.753, 8.618], [10.138, 0.017, 8.792], [8.506, 5.196, 6.451], [5.194, 3.911, 6.742], [9.876, 9.76, 4.472], [7.067, 2.859, 1.142], [4.835, 0.505, 0.353], [2.761, 8.997, 8.993], [7.654, 8.865, 9.638], [0.172, 8.672, 1.204], [0.085, 6.689, 4.525], [5.142, 6.309, 4.353]], "O": [[1.289, 5.477, 8.636], [9.323, 8.785, 8.339], [9.528, 1.234, 4.032], [6.681, 5.963, 2.985], [3.331, 3.568, 7.9], [7.914, 1.269, 6.234], [5.633, 1.945, 7.447], [3.497, 7.169, 8.504], [6.586, 7.129, 9.978], [3.647, 9.056, 0.22], [8.166, 0.238, 9.338], [10.519, 5.003, 0.305], [5.544, 0.601, 4.882], [7.305, 6.621, 7.342], [10.052, 4.013, 7.119], [7.255, 3.903, 7.598], [5.043, 2.325, 1.608], [5.215, 4.97, 8.556], [8.897, 8.295, 0.487], [8.743, 8.414, 5.452], [2.94, 1.261, 0.115], [0.383, 2.731, 1.578], [8.287, 3.35, 9.937], [9.067, 5.694, 8.791], [3.791, 5.268, 3.242], [6.353, 7.829, 5.044], [1.127, 2.686, 5.19], [6.167, 4.604, 0.58], [1.179, 2.595, 9.565], [4.242, 0.122, 8.89], [0.543, 5.064, 3.255], [8.628, 3.542, 5.017], [1.033, 8.608, 4.849], [3.621, 9.182, 6.876], [3.985, 6.094, 0.371], [1.026, 8.298, 9.929], [10.54, 0.151, 6.217], [6.601, 2.883, 3.379], [1.761, 5.823, 5.344], [3.218, 1.104, 6.69], [8.566, 3.998, 2.229], [9.646, 1.868, 8.152], [7.926, 1.159, 1.784], [1.589, 0.086, 8.343], [3.664, 7.793, 4.677], [1.401, 8.278, 7.394], [7.889, 9.87, 3.617], [10.483, 0.03, 0.216], [6.214, 1.804, 10.076], [5.057, 7.911, 2.623], [4.017, 3.135, 5.009], [2.968, 3.918, 0.146], [9.762, 7.89, 3.046], [6.552, 9.37, 7.539], [10.128, 6.527, 6.488], [1.862, 8.046, 2.123], [2.786, 0.084, 4.262], [4.248, 5.696, 6.173], [8.683, 5.979, 4.445], [6.192, 9.543, 0.265], [2.762, 2.903, 2.558], [0.255, 10.142, 2.656], [6.415, 4.828, 5.26], [4.353, 10.55, 2.292]], "Zr": [[4.179, 1.599, 3.576], [9.862, 1.112, 1.906], [2.895, 7.164, 6.412], [7.054, 5.265, 9.311], [7.722, 7.767, 3.53], [1.93, 10.224, 6.124], [5.082, 7.752, 0.654], [9.907, 2.301, 5.999], [10.582, 7.083, 8.404], [2.218, 4.073, 4.345], [4.319, 4.389, 1.539]]}}, "run_times": ["melt and quench on the learned potential PET-MAD-S 1.6 (with VASP's single points, to correct its pressure), 6 runs (97 to 102 atoms): 4,467 to 7,463 s each on 4 vCPUs (AMD EPYC, Intel Xeon).", "r²SCAN+rVV10 relaxation in VASP, 6 runs (97 to 102 atoms): 217 to 664 s each on 16 vCPUs (AMD EPYC, Intel Xeon).", "r²SCAN response to a field in VASP, 4 runs (97 to 102 atoms): 978 to 1,454 s each on 16 vCPUs (AMD EPYC, Intel Xeon).", "r²SCAN+rVV10 force constants in VASP, 4 runs (97 to 102 atoms): 470 to 568 s each on 16 vCPUs (AMD EPYC, Intel Xeon).", "r²SCAN+rVV10 elastic constants in VASP, 6 runs (97 to 102 atoms): 749 to 1,445 s each on 16 vCPUs (AMD EPYC, Intel Xeon).", "HSE06 levels in VASP, 4 runs (97 to 102 atoms): 145 to 253 s each on 16 vCPUs (AMD EPYC, Intel Xeon).", "r²SCAN optical spectrum in VASP, 4 runs (97 to 102 atoms): 421 to 755 s each on 16 vCPUs (AMD EPYC, Intel Xeon)."]}